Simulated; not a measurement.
{"material": "amorphous SiO₂/largely crystalline HfO₂ with an oxide layer of 75% Ta and 25% Mg", "family": "dipole layers between amorphous silica and largely crystalline hafnia", "design": {"dopant": "Mg", "codopant": "Ta", "share": 75}, "added_cations_1e14_per_cm2": {"Mg": 1.81, "Ta": 5.44}, "method": "Learned potentials made this structure. NEP89 quenched the two films, and PET-MAD relaxed them, and then, with every mass set to 25 u, melted the middle of the stack at 5000 K, held it at 3200 K for 4.5 ps, cooled it to 1400 K in 9 ps and then to 100 K, and relaxed it. r²SCAN at 500 eV (PAW, Γ point, dipole correction) then relaxed it for up to 12 steps, towards 0.12 eV/Å. Atoms tagged 0 stayed where the potentials put them, and those tagged 2 moved as one body. The undoped stacks' and crystalline oxides' values were calculated beforehand in the DFT code, with the same PAW files. A threshold shift is the vacuum step of a blank, which is the same stack with a layer of HfO₂, less this stack's.", "check_against_measurements": "This method missed its check: for six elements, differences between mean shifts were 0.32 V off, where 0.25 was allowed and predicting no change gives 0.44. That supports a large change's direction, and not its size. The other quantities are unchecked.", "limits": "There is no silicon channel, gate metal or fixed charge, and the layer was put at the interface by hand. The potentials have no explicit long-range electrostatics. PET-MAD's energies favour large dipoles more than r²SCAN's do, so it probably exaggerates differences between layers. The slab's free faces can set its gap. The melt's height is fixed by an assumed volume for each oxide, which the added thickness mostly repeats.", "note": "This is one small glass. Its step scatters from glass to glass by 0.6 to 1.2 V, depending on the layer, so only the mean of many is a prediction. A state's shares are as the DFT code divides it among the atoms, and another division would give other shares.", "zero_of_the_shifts": "The blank only adds HfO₂ to HfO₂, which should shift nothing, yet its vacuum step lies 0.26 ± 0.05 V from that of the stack with no layer, for an unknown cause. So the zero of these shifts is unsure by about that much, and those from the blank were mostly more negative than the measured ones. This layer's mean shift is negative from the blank and positive from the stack with no layer, so the calculation doesn't show which way it moves a threshold.", "threshold_shift_of_all_cells_V": {"mean": -0.148, "standard_error": 0.067, "cells": 127, "mean_from_the_stack_with_no_layer": 0.116}, "r2SCAN": {"vacuum_step_hafnia_less_silica_eV": -1.368, "slab_gap_eV": 3.993, "highest_filled_state_shares": {"O": 0.95, "Si": 0.0, "Hf": 0.04, "Ta": 0.01, "Mg": 0.0}, "lowest_empty_state_shares": {"O": 0.39, "Si": 0.0, "Hf": 0.51, "Ta": 0.1, "Mg": 0.0}, "threshold_shift_V": -0.217, "largest_force_left_eV_per_angstrom": 0.119, "dopants": {"Mg": {"effective_coordination_number": 4.19, "oxygen_bond_angstrom": 1.983, "share_of_its_oxygens_on_Si": 0.22, "share_of_its_oxygens_on_Hf": 0.33}, "Ta": {"effective_coordination_number": 4.98, "oxygen_bond_angstrom": 1.933, "share_of_its_oxygens_on_Si": 0.25, "share_of_its_oxygens_on_Hf": 0.57}}, "Si_O_Si_bridges": 44, "oxygens_on_one_Si": 8, "O_O_bonds": 0}, "structure_from_the_learned_potentials": {"cell_angstrom": [10.5, 10.5, 29.0], "elements": "O O Si O O O O Si O O O Si O O O Si O Si Si O O O O O O O Si O Si Si O O O Si O O Si O Si O Si O O O O Si O O Si O Si O O O O Si O O Si O O Si Si O O Si Si O Si Si O O O Hf O Hf O Hf Hf Hf Hf Hf O O O O O Hf O O O O O O O Hf O Hf O Hf O Hf O O Hf O Hf O Hf O O O Hf O O O O Hf O O O O O Hf O Hf Hf O O O Hf O Hf O O O O Hf O Hf O O O O Ta O Mg O Mg Ta O O O O O O O Ta O O O O O O O Ta Ta O Ta", "tags": "0111011001111001111101001101100101010000011001100000110001111011000011011112221212222212111212112221222111221211112221221212112112111111222221211111111111111111111111111", "positions_angstrom": [[8.967, 6.445, 8.105], [10.135, 0.22, 13.242], [2.322, 2.808, 11.442], [5.127, 6.706, 9.706], [9.405, 0.626, 7.992], [5.82, 7.453, 12.233], [9.258, 4.899, 10.19], [9.169, 3.607, 6.236], [5.308, 5.463, 5.278], [1.223, 4.637, 13.94], [4.502, 10.406, 17.69], [6.303, 6.767, 10.846], [3.621, 8.472, 13.553], [7.286, 8.563, 7.869], [1.901, 3.538, 7.518], [0.667, 0.53, 12.041], [8.183, 0.624, 10.357], [2.048, 4.38, 8.885], [9.436, 0.014, 9.502], [2.637, 9.601, 9.566], [4.008, 9.13, 7.358], [3.632, 4.72, 9.067], [6.119, 5.39, 7.71], [0.86, 5.498, 8.779], [4.498, 10.025, 11.276], [7.726, 1.05, 13.02], [3.455, 10.267, 8.354], [8.203, 3.079, 11.603], [3.01, 9.328, 11.102], [6.698, 5.622, 6.158], [3.082, 10.198, 5.196], [0.17, 0.337, 10.509], [2.336, 0.606, 7.53], [8.882, 0.792, 14.154], [7.866, 4.524, 5.811], [6.954, 10.241, 17.548], [9.377, 0.523, 6.365], [7.292, 7.122, 5.803], [1.704, 3.716, 5.916], [3.676, 7.601, 5.063], [1.979, 0.696, 5.935], [2.034, 10.128, 12.191], [2.794, 7.752, 11.312], [3.804, 6.419, 7.242], [4.608, 0.813, 8.876], [2.848, 4.565, 13.768], [5.998, 1.707, 11.089], [8.884, 2.026, 5.912], [8.414, 7.812, 8.78], [9.402, 3.874, 7.822], [4.685, 5.792, 8.433], [0.396, 0.261, 5.787], [1.634, 3.582, 10.22], [1.308, 5.352, 17.682], [2.661, 4.949, 5.353], [9.754, 5.168, 8.726], [0.123, 4.007, 5.554], [6.784, 5.238, 11.196], [7.56, 1.601, 11.506], [3.177, 3.641, 12.491], [7.607, 7.468, 10.167], [7.172, 8.71, 6.235], [8.281, 4.68, 11.426], [3.362, 1.765, 10.836], [8.358, 9.813, 5.866], [4.127, 9.036, 5.742], [3.829, 6.07, 5.66], [2.122, 2.226, 5.359], [2.635, 7.359, 12.897], [4.707, 0.974, 10.506], [5.762, 9.239, 5.569], [9.509, 8.904, 9.242], [7.332, 7.619, 14.512], [5.531, 3.122, 19.576], [10.302, 6.886, 19.458], [3.864, 9.298, 22.403], [0.362, 5.417, 23.883], [2.111, 1.461, 23.506], [8.315, 3.709, 16.412], [7.359, 4.054, 22.413], [5.696, 6.98, 20.02], [2.112, 6.714, 23.511], [9.102, 5.464, 21.931], [7.364, 7.862, 23.937], [9.1, 0.213, 21.92], [0.362, 7.86, 23.933], [4.272, 1.466, 20.073], [0.361, 4.051, 22.408], [10.13, 7.12, 15.403], [4.926, 6.795, 15.487], [7.667, 3.757, 20.257], [5.614, 8.184, 22.122], [6.809, 1.473, 19.786], [2.11, 5.463, 21.927], [3.863, 4.041, 20.377], [2.132, 8.473, 19.651], [7.359, 2.609, 23.935], [7.361, 9.3, 22.403], [9.108, 2.938, 22.119], [8.954, 8.551, 19.539], [9.111, 8.184, 22.119], [0.36, 9.299, 22.404], [7.356, 0.167, 23.877], [7.709, 6.802, 20.049], [8.894, 1.795, 20.026], [0.327, 9.122, 20.371], [9.107, 1.463, 23.505], [5.61, 2.937, 22.121], [2.213, 1.592, 20.046], [5.613, 5.466, 21.929], [9.304, 4.649, 15.046], [8.879, 8.098, 17.631], [0.064, 6.779, 17.381], [8.93, 2.382, 17.974], [3.863, 0.164, 23.876], [2.113, 2.934, 22.116], [0.362, 2.607, 23.928], [9.056, 5.272, 19.747], [5.609, 0.214, 21.917], [3.862, 7.858, 23.933], [5.055, 2.514, 17.702], [2.112, 8.184, 22.119], [0.287, 1.746, 20.392], [5.613, 6.713, 23.516], [4.059, 9.104, 20.286], [3.304, 2.95, 16.751], [5.609, 1.46, 23.506], [1.438, 8.291, 17.772], [3.474, 4.049, 15.112], [0.353, 0.166, 23.876], [5.523, 10.427, 19.492], [7.029, 9.154, 20.251], [2.203, 4.951, 19.404], [8.261, 10.186, 15.179], [3.407, 5.999, 13.29], [0.345, 4.393, 20.284], [7.358, 5.417, 23.893], [9.11, 6.714, 23.515], [3.858, 2.606, 23.935], [3.862, 4.05, 22.41], [2.108, 0.211, 21.923], [7.048, 1.869, 16.226], [3.861, 5.416, 23.885], [5.529, 7.508, 18.132], [1.56, 10.31, 16.957], [2.314, 9.606, 15.506], [8.62, 8.361, 15.693], [1.064, 7.174, 13.203], [3.506, 10.306, 14.231], [10.283, 5.839, 13.966], [4.147, 1.459, 15.344], [5.819, 5.195, 19.06], [3.757, 4.908, 17.555], [6.61, 4.747, 16.436], [5.45, 9.722, 14.896], [9.268, 1.927, 15.27], [9.04, 5.126, 17.749], [5.594, 7.906, 14.134], [9.032, 0.081, 18.938], [3.163, 6.733, 19.699], [9.038, 5.54, 12.58], [1.13, 2.062, 12.242], [10.23, 10.236, 16.655], [2.303, 2.991, 18.654], [1.81, 1.611, 16.573], [8.573, 0.666, 17.047], [5.541, 0.627, 16.315], [2.128, 10.471, 18.893], [5.287, 5.855, 17.159]]}, "structure_after_r2SCAN": {"cell_angstrom": [10.5, 10.5, 29.0], "elements": "O O Si O O O O Si O O O Si O O O Si O Si Si O O O O O O O Si O Si Si O O O Si O O Si O Si O Si O O O O Si O O Si O Si O O O O Si O O Si O O Si Si O O Si Si O Si Si O O O Hf O Hf O Hf Hf Hf Hf Hf O O O O O Hf O O O O O O O Hf O Hf O Hf O Hf O O Hf O Hf O Hf O O O Hf O O O O Hf O O O O O Hf O Hf Hf O O O Hf O Hf O O O O Hf O Hf O O O O Ta O Mg O Mg Ta O O O O O O O Ta O O O O O O O Ta Ta O Ta", "tags": "0111011001111001111101001101100101010000011001100000110001111011000011011112221212222212111212112221222111221211112221221212112112111111222221211111111111111111111111111", "positions_angstrom": [[8.967, 6.445, 8.105], [10.157, 0.034, 13.111], [2.325, 2.668, 11.389], [5.119, 6.743, 9.677], [9.405, 0.626, 7.992], [5.838, 7.31, 12.238], [9.302, 4.937, 10.22], [9.169, 3.607, 6.236], [5.308, 5.463, 5.278], [1.114, 4.359, 13.644], [4.631, 9.863, 17.775], [6.304, 6.726, 10.806], [3.578, 8.192, 13.5], [7.286, 8.563, 7.869], [1.901, 3.538, 7.518], [0.712, 0.399, 11.957], [8.178, 0.509, 10.326], [2.046, 4.372, 8.89], [9.454, -0.029, 9.469], [2.657, 9.506, 9.53], [4.008, 9.13, 7.358], [3.629, 4.725, 9.068], [6.119, 5.39, 7.71], [0.86, 5.498, 8.779], [4.507, 9.855, 11.225], [7.767, 1.021, 12.958], [3.455, 10.267, 8.354], [8.166, 2.99, 11.407], [3.019, 9.148, 11.055], [6.698, 5.622, 6.158], [3.082, 10.198, 5.196], [0.218, 0.296, 10.422], [2.336, 0.606, 7.53], [8.9, 0.542, 14.022], [7.866, 4.524, 5.811], [7.064, 9.634, 17.096], [9.377, 0.523, 6.365], [7.292, 7.122, 5.803], [1.704, 3.716, 5.916], [3.676, 7.601, 5.063], [1.979, 0.696, 5.935], [2.036, 9.948, 12.141], [2.752, 7.57, 11.256], [3.804, 6.419, 7.242], [4.608, 0.813, 8.876], [2.743, 4.285, 13.694], [5.964, 1.581, 11.108], [8.884, 2.026, 5.912], [8.414, 7.812, 8.78], [9.402, 3.874, 7.822], [4.685, 5.792, 8.433], [0.396, 0.261, 5.787], [1.66, 3.522, 10.206], [1.219, 4.754, 17.63], [2.661, 4.949, 5.353], [9.754, 5.168, 8.726], [0.123, 4.007, 5.554], [6.75, 5.163, 11.027], [7.544, 1.51, 11.438], [3.256, 3.429, 12.43], [7.608, 7.47, 10.169], [7.172, 8.71, 6.235], [8.222, 4.594, 11.344], [3.3, 1.567, 10.796], [8.358, 9.813, 5.866], [4.127, 9.036, 5.742], [3.829, 6.07, 5.66], [2.122, 2.226, 5.359], [2.574, 7.113, 12.831], [4.689, 0.838, 10.514], [5.762, 9.239, 5.569], [9.543, 8.869, 9.206], [7.256, 7.267, 14.607], [5.422, 2.56, 19.518], [10.227, 6.299, 19.414], [3.757, 8.653, 22.371], [0.256, 4.772, 23.851], [2.004, 0.817, 23.474], [8.319, 3.288, 16.348], [7.252, 3.409, 22.381], [5.611, 6.32, 19.99], [2.005, 6.069, 23.479], [8.995, 4.82, 21.899], [7.257, 7.217, 23.906], [8.993, -0.431, 21.888], [0.255, 7.215, 23.902], [4.152, 0.915, 20.12], [0.255, 3.406, 22.376], [10.139, 6.83, 15.358], [4.847, 6.379, 15.467], [7.56, 3.17, 20.229], [5.508, 7.539, 22.09], [6.695, 0.892, 19.631], [2.004, 4.818, 21.896], [3.769, 3.477, 20.337], [1.99, 7.856, 19.591], [7.252, 1.964, 23.903], [7.254, 8.655, 22.371], [9.001, 2.293, 22.087], [8.862, 8.004, 19.471], [9.004, 7.539, 22.087], [0.254, 8.654, 22.372], [7.249, -0.478, 23.845], [7.616, 6.239, 20.046], [8.801, 1.236, 19.902], [0.217, 8.548, 20.328], [9.0, 0.818, 23.473], [5.503, 2.292, 22.09], [2.093, 0.979, 20.0], [5.506, 4.821, 21.897], [9.43, 4.368, 15.141], [8.782, 7.476, 17.608], [-0.09, 6.142, 17.293], [8.887, 1.909, 17.932], [3.756, -0.481, 23.844], [2.006, 2.29, 22.084], [0.255, 1.962, 23.896], [8.965, 4.721, 19.757], [5.502, -0.43, 21.886], [3.755, 7.214, 23.901], [4.9, 1.97, 17.637], [2.005, 7.54, 22.087], [0.178, 1.106, 20.372], [5.506, 6.068, 23.484], [3.908, 8.494, 20.282], [3.112, 2.45, 16.671], [5.503, 0.815, 23.474], [1.278, 7.709, 17.724], [3.16, 3.632, 15.066], [0.247, -0.478, 23.844], [5.375, 9.853, 19.64], [6.964, 8.616, 20.221], [2.072, 4.354, 19.374], [8.286, 9.86, 14.909], [3.312, 5.746, 13.296], [0.224, 3.764, 20.249], [7.252, 4.772, 23.861], [9.004, 6.07, 23.483], [3.752, 1.962, 23.903], [3.755, 3.406, 22.378], [2.002, -0.433, 21.891], [7.016, 1.477, 16.226], [3.755, 4.772, 23.853], [5.442, 6.931, 18.144], [1.436, 9.702, 16.926], [2.393, 9.062, 15.587], [8.602, 8.073, 15.7], [0.992, 6.932, 13.118], [3.456, 9.954, 14.279], [10.227, 5.589, 13.9], [4.052, 1.028, 15.375], [5.746, 4.592, 18.991], [3.706, 4.368, 17.472], [6.581, 4.287, 16.335], [5.386, 9.385, 14.891], [9.275, 1.589, 15.24], [8.946, 4.6, 17.762], [5.545, 7.587, 14.172], [8.944, -0.462, 18.797], [3.011, 6.132, 19.639], [8.83, 5.34, 12.655], [1.139, 1.93, 12.201], [10.11, 9.606, 16.486], [2.22, 2.401, 18.628], [1.653, 1.024, 16.571], [8.565, 0.223, 16.872], [5.499, 0.265, 16.398], [2.077, 9.869, 18.82], [5.214, 5.346, 17.068]]}, "run_times": ["melt and quench of 2 cells with the learned potential PET-MAD, 64 runs (169 atoms): 2,224 to 4,476 s each on 4 vCPUs (AMD EPYC, Intel Xeon).", "r²SCAN relaxation, 128 runs (169 atoms): 119 to 1,225 s each on 16 vCPUs (AMD EPYC, Intel Xeon).", "HSE06 single point, 4 runs (169 atoms): 440 to 830 s each on 16 vCPUs (AMD EPYC, Intel Xeon)."]}